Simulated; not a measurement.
{"formula": "La2ZnPtO6", "space_group": "P2_1/c", "property": "band gap", "method": {"name": "HSE06, without phonons or spin–orbit coupling, but for the values that name the coupling", "program": "dft", "known_error": "We have no test on such crystals, and in our tests on nine compounds of Pd, Pt or Ir without moments, none an oxide, fluoride or chloride, HSE06 missed the measured gap by 0.3 eV on average, either way."}, "notes": ["If this gap lies between the filled and the empty d levels of Pt, excitations within that shell can absorb light far below it.", "The change that spin–orbit coupling makes to the gap is from HSE06 made self-consistent with it.", "Coordinates of k are in the reciprocal axes of the conventional cell."], "structure": {"cell": {"a": 5.591, "b": 5.7, "c": 9.703, "beta": 125.19}, "sites": [["La", "4e", 0.2607, 0.0494, 0.7495], ["Zn", "2a", 0, 0, 0], ["Pt", "2d", 0.5, 0, 0.5], ["O", "4e", 0.1648, 0.0213, 0.2525], ["O", "4e", 0.2553, 0.7037, 0.0464], ["O", "4e", 0.3462, 0.2106, 0.0475]], "relaxed_in": "r²SCAN", "starting_structure": "a calculated one from the Open Quantum Materials Database"}, "values": {"band_gap_eV": 3.35, "gap_type": "direct", "valence_top_at": "zone-boundary point k = (0.5, 0.5, −0.5)", "conduction_bottom_at": "zone-boundary point k = (0.5, 0.5, −0.5)", "least_direct_gap_eV": 3.35, "band_gap_with_spin_orbit_eV": 3.27, "least_direct_gap_with_spin_orbit_eV": 3.27}, "ground_state": {"method": "r²SCAN", "program": "dft", "energy_above_hull_meV_per_atom": 0, "band_gap_eV": 2.1, "band_gap_with_spin_orbit_eV": 2.0, "magnetic_order": "none"}, "run_times": {"this_property": ["HSE06 single point (20 atoms, 32 k-points): 22 s on 16 vCPUs (AMD EPYC).", "HSE06 single point with band energies (20 atoms, 18 k-points, bands at 1 k-point): 12 s on 16 vCPUs (AMD EPYC).", "HSE06+SOC single point with band energies (20 atoms, 18 k-points, bands at 1 k-point): 99 s on 32 vCPUs (AMD EPYC).", "Together these used 62 vCPU-minutes."]}}